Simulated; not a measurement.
{"subject": "Diffusion of one Ir adatom on bare TiC(100)", "series": ["Adatoms on bare TiC(100), in which the adatom changes", "Ir adatoms on bare faces of compounds and semiconductors, in which the substrate changes"], "substrate": "The cell has Ti₃₆C₃₆ and one adatom, in 9.17 × 9.17 Å at 90°, and is 22.0 Å high. The slab was cut from the bulk crystal, with 4 atomic layers. The lowest 2 are held at the bulk's places. Its lattice constants are r²SCAN+rVV10's. The clean slab was relaxed in each semilocal method, also from one random shake, which found nothing lower by over 0.02 eV.", "method": {"r²SCAN+rVV10": "Plane-wave PAW in the DFT code, with a cutoff of 570 eV (the middle of a smooth one), 4 × 4 k-points shifted off Γ, Gaussian smearing of 0.15 eV extrapolated to zero, and a dipole correction. Spin is collinear, with a free moment. Each site and saddle is converged to 0.03 eV/Å on DFT's own forces, and each saddle's DFT curvature along its path is negative or nearly zero, unless a doubt says otherwise. Forces had an SCF tolerance of 1e-6 eV an atom, which is looser than the default. Each energy had the default, and the program's search for lower electronic states.", "rev-vdW-DF2": "Converged in the same way in the same cell, with a cutoff of 420 eV. Its points began at r²SCAN+rVV10's, and it had no search of its own for other sites or paths.", "RPBE": "Converged in the same way in the same cell, with a cutoff of 420 eV. Its points began at r²SCAN+rVV10's, and it had no search of its own for other sites or paths.", "search": "The learned potential PET-MAD-S v1.6.0, corrected to this case's 15 r²SCAN+rVV10 points, proposed the structures. From 6 unlike places it found 2 sites and traced 2 paths between sites. Exchange with the surface's atoms isn't covered. Every energy here is DFT's, but which sites a saddle joins, and the stability of each point in other directions, rest on that corrected potential.", "left_out": "The energies have no zero-point or thermal part, and no spin–orbit coupling. The cell is neutral, and the surface has no defects but those named."}, "known_errors": ["Against 87 measured barriers on flat faces, mostly of metals, r²SCAN+rVV10's median error is 26% (0.08 eV), more often too high than too low, which misses our mark of 20%. Between cases that share an adatom or a substrate and differ by over 0.1 eV, it has the right order in 169 of 186 pairs, with a mean error of 47% of the mean difference. The measurements have errors too, and those of different laboratories sometimes differ severalfold. Only 9 of them aren't on metals (Ge(001), Si(001), TiO2(110), graphene), and there the median error is 31% (0.09 eV), or 26% in PBEsol.", "Against 26 measured adsorption energies of metal atoms, nearly all on metals, r²SCAN+rVV10's median error is 26% (0.53 eV; always guessing the measured median gives 15%), and it binds too strongly in 21. That misses our mark of 10%.", "A harder search from other starts, begun on another potential, was made for 19 random cases of this sort (4 slower ones, on the less symmetric faces above all, had not ended, and may do worse). It changed 1 of 18 barriers by over 0.03 eV (+0.12 eV), and 3 more had a value in only one of the searches. Rearranged structures are only met by chance, and it met one over 0.1 eV below the usual search's lowest in 4 of those cases. In one its lowest site was 0.1 eV (3%) lower.", "Thicker or wider slabs of this sort weren't tried with an adatom."], "meanings": "An adsorption energy is from the clean slab and the free atom, and is negative where the atom binds. A barrier for hopping is the highest saddle on the lowest route that was found from the adatom's lowest site to a copy of it, less that site's energy. A structure counts as rearranged, and not as a site, if an atom of the slab has left its place, or if the adatom lies over 2 Å below where it would touch the slab from above (by covalent radii).", "energies_eV": {"barrier for hopping, in the easiest direction": {"r²SCAN+rVV10": 0.364, "rev-vdW-DF2": 0.276, "RPBE": 0.312}, "adsorption energy": {"r²SCAN+rVV10": -5.036, "rev-vdW-DF2": -5.41, "RPBE": -4.374}}, "agreement_between_methods": ["The barrier for hopping spans 0.088 eV among these 3 methods, or 28% of their mean size.", "The adsorption energy spans 1.036 eV among these 3 methods, or 21% of their mean size.", "They agree on the sign of each energy that more than one of them gives."], "rates_per_second": {"about": "At 25, 100, 250 and 400 °C, for crossing one copy of that saddle from the site that its barrier counts from, by transition-state theory with no tunnelling or recrossing. Every method takes r²SCAN+rVV10's prefactors, which treat the adatom alone, on a held slab, as a quantum harmonic oscillator. The prefactors haven't been checked against measurements, and an error of 0.1 eV in a barrier changes a rate 49-fold at 25 °C and 5.6-fold at 400 °C.", "hopping, in the easiest direction": {"prefactor": "3.4e12, 3.4e12, 3.3e12, 3.3e12 (from vibrations of 2.9, 2.9 and 5.3 THz at the site, and 2.4 and 5.7 THz across the saddle)", "r²SCAN+rVV10": "2.4e6, 4.1e7, 1.0e9, 6.3e9", "rev-vdW-DF2": "7.3e7, 6.3e8, 7.3e9, 2.9e10", "RPBE": "1.8e7, 2.0e8, 3.3e9, 1.5e10", "fastest_over_slowest": "31, 15, 7, 4.6"}}, "routes_in_r²SCAN+rVV10": {"barrier for hopping, in the easiest direction": "Routes of this height span the whole plane. On the corrected potential one of them has 2 moves, of 1.5 and 1.5 Å, and advances by (0.0, -3.1) Å."}, "sites_and_saddles_in_r²SCAN+rVV10": {"lowest site": {"nearest_neighbours_A": "2 C at 2.04, 2 Ti at 2.40", "height_over_the_clean_slab's_outermost_atom_A": 1.58, "most_displaced_atom_of_the_slab": "C, by 0.21 Å", "adatom's_Bader_charge_e": -0.14, "adatom's_Hirshfeld_moment_muB": 0.0, "change_in_the_work_function_eV": -0.37, "atoms_around_the_adatom_A": "Ir 0.00 0.00 0.00; C 1.51 0.00 -1.37; C -1.51 0.00 -1.37; Ti 0.00 1.69 -1.71; Ti 0.00 -1.69 -1.71; C 1.53 -3.09 -1.60; C 1.53 3.09 -1.60; C -1.53 -3.09 -1.60; C -1.53 3.09 -1.60; Ti 3.07 -1.55 -1.66; Ti 3.07 1.55 -1.66; Ti -3.07 1.55 -1.66; Ti -3.07 -1.55 -1.66; Ti 1.51 0.00 -3.77; Ti -1.51 0.00 -3.77; C 0.00 1.53 -3.78; C 0.00 -1.53 -3.78"}, "saddle of the hop": {"energy_over_the_lowest_site_eV": 0.364, "nearest_neighbours_A": "1 C at 1.89, 2 Ti at 2.47", "height_over_the_clean_slab's_outermost_atom_A": 1.66, "most_displaced_atom_of_the_slab": "Ti, by 0.10 Å", "adatom's_Bader_charge_e": -0.34, "adatom's_Hirshfeld_moment_muB": 0.0, "change_in_the_work_function_eV": -0.28, "adatom's_rough_share_of_the_motion_along_the_path": 0.76, "atoms_around_the_adatom_A": "Ir 0.00 0.00 0.00; C 0.00 -0.95 -1.64; Ti -1.62 0.64 -1.75; Ti 1.62 0.64 -1.75; C 0.00 2.15 -1.59; Ti -1.57 -2.49 -1.75; Ti 1.57 -2.49 -1.75; C -3.08 -0.92 -1.67; C 3.08 -0.92 -1.67; Ti 0.00 -0.92 -3.83; C -3.08 2.14 -1.67; C 3.08 2.14 -1.67; C -1.53 0.61 -3.86; C 1.53 0.61 -3.86"}, "other site 1": {"energy_over_the_lowest_site_eV": 0.113, "nearest_neighbours_A": "1 C at 1.83, 4 Ti at 2.82", "height_over_the_clean_slab's_outermost_atom_A": 1.7, "most_displaced_atom_of_the_slab": "C, by 0.13 Å", "adatom's_Bader_charge_e": -0.5, "adatom's_Hirshfeld_moment_muB": 0.0, "change_in_the_work_function_eV": -0.37, "atoms_around_the_adatom_A": "Ir 0.00 0.00 0.00; C 0.00 0.00 -1.83; Ti 1.56 1.56 -1.77; Ti -1.56 1.56 -1.77; Ti 1.56 -1.56 -1.77; Ti -1.56 -1.56 -1.77; C 0.00 3.08 -1.71; C 3.08 0.00 -1.71; C -3.08 0.00 -1.71; C 0.00 -3.08 -1.71; Ti 0.00 0.00 -3.88"}}, "clean_surface": {"work_function_eV": {"r²SCAN+rVV10": 4.51, "rev-vdW-DF2": 4.66, "RPBE": 4.27}, "top_layer's_d_band_centre_from_the_Fermi_level_eV": {"r²SCAN+rVV10": {"Ti": 1.91}}}, "free_atom": {"moment_muB": {"r²SCAN+rVV10": 3.0, "rev-vdW-DF2": 3.0, "RPBE": 3.0}}, "run_times": ["r²SCAN+rVV10 relaxation of a clean slab (72 atoms): 227 s on 16 vCPUs (AMD EPYC).", "search for sites and paths on the learned potential PET-MAD-S v1.6.0 (73 atoms): 89 s on 8 vCPUs (AMD EPYC).", "r²SCAN+rVV10 single points that steer the search in the DFT code, 3 runs (73 atoms): 118 to 793 s each on 16 vCPUs (AMD EPYC, AMD EPYC 9755, Intel Xeon).", "search for sites and paths on the learned potential PET-MAD-S v1.6.0, corrected to the DFT points so far, 4 runs (73 atoms): 135 to 367 s each on 8 vCPUs (AMD EPYC, Intel Xeon).", "r²SCAN+rVV10 points that settle a minimum, and its search for lower states, in the DFT code, 2 runs (73 atoms): 1,409 to 1,951 s each on 16 vCPUs (Intel Xeon).", "r²SCAN+rVV10 points that settle a saddle, and its search for lower states, in the DFT code (73 atoms): 2,158 s on 16 vCPUs (AMD EPYC 9755).", "r²SCAN+rVV10 single point of a clean slab, with the search for lower states, in the DFT code (72 atoms): 301 s on 16 vCPUs (AMD EPYC).", "r²SCAN+rVV10 states of a free atom in the DFT code (1 atoms): 242 s on 8 vCPUs (AMD EPYC).", "r²SCAN+rVV10 single points for the adatom's vibrations in the DFT code, 2 runs (73 atoms): 208 to 558 s each on 16 vCPUs (AMD EPYC, AMD EPYC 9755).", "rev-vdW-DF2 relaxation of a clean slab, 2 runs (72 atoms): 14 to 147 s each on 16 vCPUs (AMD EPYC).", "rev-vdW-DF2 single point of a clean slab, with the search for lower states, in the DFT code (72 atoms): 226 s on 16 vCPUs (Intel Xeon).", "rev-vdW-DF2 states of a free atom in the DFT code (1 atoms): 164 s on 8 vCPUs (AMD EPYC).", "rev-vdW-DF2 points that settle a minimum, and its search for lower states, in the DFT code, 2 runs (73 atoms): 271 to 315 s each on 16 vCPUs (Intel Xeon).", "rev-vdW-DF2 points that settle a saddle, and its search for lower states, in the DFT code (73 atoms): 271 s on 16 vCPUs (AMD EPYC).", "RPBE relaxation of a clean slab, 2 runs (72 atoms): 15 to 129 s each on 16 vCPUs (AMD EPYC).", "RPBE single point of a clean slab, with the search for lower states, in the DFT code (72 atoms): 181 s on 16 vCPUs (Intel Xeon).", "RPBE states of a free atom in the DFT code (1 atoms): 49 s on 8 vCPUs (AMD EPYC).", "RPBE points that settle a minimum, and its search for lower states, in the DFT code, 2 runs (73 atoms): 252 to 313 s each on 16 vCPUs (AMD EPYC, Intel Xeon).", "RPBE points that settle a saddle, and its search for lower states, in the DFT code (73 atoms): 314 s on 16 vCPUs (Intel Xeon)."]}